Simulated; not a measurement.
{"formula": "La2IrAl3", "space_group": "R-3m", "property": "orbital make-up of the electronic states", "method": {"name": "r²SCAN, with Löwdin's projections of the states", "program": "our DFT code", "known_error": "In our tests on 61 crystals, our DFT code and VASP agreed within 0.05 eV on a centre and 1 point on a share nine times in ten, but another choice of orbitals often changes a share by 10 to 60% of itself, and typically moves a centre by 0.1 eV, or by 0.3 for an early metal's d and 0.7 for a metal's p."}, "notes": ["Our DFT code projects the states on free atoms' orbitals, made orthogonal by Löwdin's method, and our own script averages over energy, so counts and shares are approximate.", "A shell's centre is the mean energy of the middle 80% of its filled states, over all its element's atoms, and its marks are the means around their 10% and 90% points. Its count includes its share of the bonds, so a formally empty shell has one too.", "Energies are from the Fermi level, and states are counted down to −12 eV, or −17 for La 5d and Al 3p. A shell may have gaps between its marks, so its centre is a mean and needn't be a level. Weight in a distant band can pull a mark far out, and the centre too.", "Densities of states are of both spins, and are converged to about 5%, except beside narrow peaks and in dips. Those at the Fermi level are averaged over about 0.1 eV, so beside a steep edge they take in its tail.", "The rest of the states lies in shells that aren't named, such as most elements' outer s, or in no orbital, as between the atoms. Most metals' empty p shells aren't projected on, so their neighbours' counts and shares take in part of that weight.", "The d shell of La is wide enough to take in part of the neighbours' states, so its weight in the filled states and at the Fermi level can be too high.", "The f shell of La is empty in the free atom, so its count is mixed in from other states, and its weight in the filled states and at the Fermi level depends much on the projection.", "These states are calculated without spin–orbit coupling, which would split Ir 5d."], "values": {"filled_shells": {"La 5d": {"electrons_per_atom": 2.4, "centre_eV": -2.32, "lower_mark_eV": -5.8, "upper_mark_eV": -0.4}, "La 4f": {"electrons_per_atom": 0.2, "centre_eV": -1.49, "lower_mark_eV": -3.9, "upper_mark_eV": -0.3}, "Ir 5d": {"electrons_per_atom": 8.0, "centre_eV": -2.45, "lower_mark_eV": -4.0, "upper_mark_eV": -1.0}, "Al 3p": {"electrons_per_atom": 2.1, "centre_eV": -2.83, "lower_mark_eV": -6.6, "upper_mark_eV": -0.6}}, "states_at_the_fermi_level_per_eV_per_atom": 0.37, "mean_states_per_eV_per_atom_in_ranges_from_the_fermi_level": {"−1.5 to 0 eV": 0.65, "−0.3 to 0 eV": 0.48, "0 to 0.3 eV": 0.4, "0 to 1.5 eV": 0.72}, "shares_at_the_fermi_level_percent": {"La 5d": 41, "Al 3p": 22, "Ir 5d": 15, "La 4f": 6, "the rest": 16}, "states_at_the_fermi_level_per_eV_per_atom_of_its_element": {"La 5d": 0.45, "La 4f": 0.064, "Ir 5d": 0.34, "Al 3p": 0.16}}, "structure": {"cell": {"a": 5.61, "c": 13.676}, "sites": [["La", "6c", 0, 0, 0.3735], ["Ir", "3a", 0, 0, 0], ["Al", "9d", 0.5, 0, 0.5]], "relaxed_in": "r²SCAN", "starting_structure": "a calculated one from the Alexandria database"}, "ground_state": {"method": "r²SCAN", "program": "our DFT code", "energy_above_hull_meV_per_atom": 68, "magnetic_order": "none"}, "notes_on_the_results": {"notes": ["Within 1.5 eV of the Fermi level the density of states, per eV and atom and averaged over about 0.1 eV, is highest (1.12) at +1.20 eV. Within 1.5 eV of the Fermi level it is lowest (0.37) at the Fermi level.", "The remaining notes are on the crystal's structure and ground state.", "Another structure of this formula, one from Alexandria in space group P6_3/mmc, lies 48 meV per atom below the crystal."]}, "run_times": {"this_property": ["Our DFT code, r²SCAN single point with density of states (6 atoms, 8×8×8 k-mesh, 14×14×14 k-mesh for the density of states): 13 s on 16 vCPUs (Intel Xeon)."]}}